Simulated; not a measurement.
{"formula": "Cs3RbCo2Cl8", "space_group": "P-3m1", "property": "refractive index and optical absorption", "method": {"name": "r²SCAN+U+rVV10 by independent particles, moved to HSE06's gap, without excitons, local fields, phonons or spin–orbit coupling", "program": "dft", "known_error": "We have no test on magnets, and in our tests on 54 other crystals with direct gaps over 1.2 eV, it missed the refractive index measured below the gap by 3% on average."}, "notes": ["In a magnet one shift for all transitions is crude, and those within an ion's own shell, which colour many such crystals, are missing.", "The onsets share the error of HSE06's gap. In our tests on 44 magnetic insulators of 3d metals, HSE06 missed the measured gap, mostly an edge of absorption, by 0.7 eV on average, and was usually too wide.", "The remaining notes are on the crystal's structure and ground state.", "In our tests on five chlorides and bromides, the gap in r²SCAN with a U was up to 1.5 eV too narrow.", "r²SCAN+U+rVV10 can choose the wrong magnetic order, or give one to a crystal that really has none."], "caution": "The crystal's structure or ground state is in some doubt; see the notes after the results.", "structure": {"cell": {"a": 7.493, "c": 9.747}, "sites": [["Cs", "1a", 0, 0, 0], ["Cs", "2d", "1/3", "2/3", 0.3711], ["Rb", "1b", 0, 0, 0.5], ["Co", "2d", "1/3", "2/3", 0.8071], ["Cl", "2d", "1/3", "2/3", 0.0355], ["Cl", "6i", 0.1742, 0.8258, 0.709]], "relaxed_in": "r²SCAN+U+rVV10 (U = 2.3 eV on Co)", "starting_structure": "a calculated one from the Alexandria database"}, "values": {"refractive_index_at_long_wavelengths": 1.61, "electronic_permittivity": 2.6, "refractive_index_at_589_nm": 1.63, "refractive_index_at_589_nm_by_polarisation": {"across c": 1.62, "along c": 1.66}, "birefringence_at_long_wavelengths": 0.036, "birefringence_at_589_nm": 0.039, "abbe_number": 44, "onset_of_direct_absorption_at_1_per_μm_eV": 4.74, "onset_above_band_gap_eV": 0.08, "onset_of_direct_absorption_at_10_per_μm_eV": 5.03, "direct_absorption_at_589_nm_per_μm": 0, "efficiency_of_an_ideal_solar_cell_0.5_μm_thick_by_direct_absorption_percent": 0.0}, "ground_state": {"method": "r²SCAN+U+rVV10", "program": "dft", "energy_above_hull_meV_per_atom": 59, "magnetic_order": "antiferromagnetic", "kind_of_order_is_decided_in_this_method": false}, "notes_on_the_results": {"notes": ["Every transition is moved up by 1.06 eV, which makes the least direct gap 4.74 eV, as in HSE06. The band gap in HSE06 is 4.66 eV, and without phonons nothing is absorbed between the two.", "The transition across r²SCAN+U+rVV10's least direct gap, at M, is weak: its Kane energy 2|p|²/m is 0.01 eV, as a mean over polarisations (0.02 across c and 0.00 along c). No transition at that point up to 3.0 eV higher has a mean Kane energy of 1 eV.", "Some polarisation reaches 1 per μm at 4.74 eV, and at 4.98 eV all of them do, a spread of 0.24 eV. By axis, it is first reached at 4.74 eV across c and 4.98 eV along c. In between, the strongest absorption falls back to 0.01 per μm, at 4.90 eV.", "Up to 12 eV, the mean ε₂, smoothed by 0.1 eV, has peaks of 0.48 at 5.1 eV, 0.68 at 6.0 eV, 2.5 at 8.3 eV and 3.0 at 11.2 eV.", "The remaining notes are on the crystal's structure and ground state.", "The magnetic order is undecided, since the lowest states are too close to rank with confidence.", "The gap depends on the order: in r²SCAN+U+rVV10 and on the same k-points, another state, with a net moment of 6.0 μB per formula unit, has a gap that is 0.09 eV narrower."]}, "run_times": {"this_property": ["HSE06 single point with band energies (14 atoms, 18 k-points, bands at 2 k-points, spin-polarised): 71 s on 16 vCPUs (Intel Xeon).", "r²SCAN+U+rVV10 single point with independent-particle optics (14 atoms, 100 k-points, 155 bands, k·p interpolation between the k-points, spin-polarised): 98 s on 16 vCPUs (Intel Xeon).", "r²SCAN+U+rVV10 single point with independent-particle optics (14 atoms, 100 k-points, 1 k-point for the optics, 49 empty bands, spin-polarised): 68 s on 16 vCPUs (Intel Xeon).", "Together these used 63 vCPU-minutes."]}}